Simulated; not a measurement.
{"formula": "Ag2TeS3", "space_group": "Cc", "property": "point defect", "of": {"defect": "interstitial H"}, "method": {"name": "HSE06 supercell at one k-point, with the atoms held where r²SCAN left them after a search in PBEsol, and corrected for its size", "program": "VASP 6.6.1, with our DFT code for the band gap and the permittivities, and pydefect 0.10.1 for the correction"}, "notes": ["Charges from +1 to −1 were calculated, in a supercell of 48 atoms whose images lie 11.4 Å apart. There, at one mean-value k-point, away from Γ, VASP relaxed twelve defect structures with PBEsol, and then, with r²SCAN, the best at each charge that the defect held. A relaxation stops, often at its first step in the second functional, once it is predicted to gain under 4 meV more in the first or 8 meV in the second, and that gain is counted. One that runs out of steps may have up to 50 meV left. The size correction (after Kumagai and Oba) uses a static permittivity of 10.0 to 14.6 by axis.", "Only its likeliest places were calculated, so a lower one may have been missed. Only the nearest neighbours are listed, so longer bonds may be left out.", "The remaining notes are on the crystal's structure and ground state.", "r²SCAN puts Cu's and Ag's filled d levels too high, so such a compound's gap is typically 0.6 to 1.1 eV too narrow, and can close."], "values": {"host_band_gap_eV": 2.27, "stable_charges": [1, -1], "further_charges_may_be_stable": true, "transition_levels": [{"charges": "+1/-1", "above_valence_band_eV": 1.4, "below_conduction_band_eV": 0.87}]}, "structure": {"cell": {"a": 6.832, "b": 11.562, "c": 7.987, "beta": 115.79}, "sites": [["Ag", "4a", 0, 0.0499, 0], ["Ag", "4a", 0.004, 0.2808, 0.455], ["Te", "4a", 0.0149, 0.3954, 0.9857], ["S", "4a", 0.2308, 0.2287, 0.1007], ["S", "4a", 0.2598, 0.4601, 0.6801], ["S", "4a", 0.281, 0.128, 0.6375]], "relaxed_in": "r²SCAN", "starting_structure": "a measured one from the Crystallography Open Database"}, "ground_state": {"method": "r²SCAN", "program": "our DFT code", "energy_above_hull_meV_per_atom": 0, "magnetic_order": "none"}, "notes_on_the_results": {"notes": ["VASP then ran HSE06 on four of the defect's structures and on the perfect cell, with the atoms held. Those are the states that were stable in r²SCAN or might become so, and the hybrid hasn't tested any other charge. The valence-band top is the perfect cell's highest level, moved by r²SCAN's step from its k-point to the true top, and the gap of 2.3 eV is HSE06's by our DFT code. These values leave out spin–orbit coupling, which narrows the ground state's gap by 0.04 eV.", "As the Fermi level rises through the gap, the defect's charge goes from +1 to −1. (+1/−1) lies 1.40 eV above the valence-band top and 0.87 eV below the conduction-band bottom. It takes more than one electron at once, but there the charge 0 lies 0.06 eV higher, so near that a negative U isn't shown.", "Counting from the valence-band top, the study from r²SCAN's energies, in the same gap, has (+1/−1) at 1.36 eV.", "At a charge of +1, it has 1 S at 1.36 Å. At a charge of −1, it has 1 S at 1.35 Å.", "In r²SCAN the lowest state at a charge of −1 came from the proton's own structure, and lies 0.11 eV below the best from the other starting structures. From +1 to that state the H stays bonded to S, and one Te–S bond lengthens from 2.38 to 3.23 Å."], "on_the_method": {"known_error": "This sort of defect wasn't checked systematically, but donors' levels deeper than 0.1 eV were 0.3 eV from measured ones on average, and anion vacancies' 0.5 eV."}}, "run_times": {"this_property": ["Our DFT code, r²SCAN single point (12 atoms, 36 k-points): 12 s on 4 vCPUs (Intel Xeon).", "Our DFT code, HSE06 single point with band energies (12 atoms, 36 k-points, bands at 3 k-points): 1.9 min on 16 vCPUs (Intel Xeon).", "Our DFT code, r²SCAN single point with band energies (12 atoms, 84 k-points, bands at 4 k-points): 25 s on 4 vCPUs (Intel Xeon).", "Our DFT code, r²SCAN DFPT Γ-point phonons, permittivity and Born charges with their ground state (12 atoms, 63 k-points, further k-points of its own for the field's response): 84 s on 16 vCPUs (AMD EPYC).", "pydefect, finite-size charge corrections, 16 runs: 2 to 3 s each on 4 vCPUs, summing to 42 s.", "Its runs, timed or not, include those on the perfect crystal, and the semilocal search for the defect's structures."]}}